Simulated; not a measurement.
{"material": "amorphous Dy₀.₈Mg₀.₂O₁.₄ on InP", "family": "amorphous insulators on silicon, germanium and other cubic channels", "design": {"channel": "InP", "host": "Dy", "guest": "Mg", "share": 0.2, "nitrogen": 0}, "what": "one periodic stack of amorphous Dy₀.₈Mg₀.₂O₁.₄ and InP(001), with two interfaces", "formula": "Dy48In48Mg12O96P40", "method": "A stack is periodic, with two abrupt interfaces on InP(001), and has no native oxide, interlayer, hydrogen or fixed charge. Both of the channel's faces end in In. The insulator has just enough extra anions to take the electrons of the faces' cut bonds. The insulator was melted and quenched between the faces by the learned potential PET-MAD, with every mass set to 25 u, under restraints that keep the channel whole, its back bonds free of anions, the anions apart and the film unpolarised. Then r²SCAN relaxed it for up to about eight steps at one k-point, with the channel's inner planes held, and lined up the two sides by the potentials at their atoms. The insulator's edges are medians over 6 cells of the glass alone, which PET-MAD quenched and r²SCAN relaxed. They are from PBE0 with 1/ε∞ of exact exchange, in one snapshot of PET-MAD's zero-point and 300 K vibrations. The channel's edges are HSE06's at r²SCAN's lattice, with the valence edge raised as spin–orbit coupling raises r²SCAN's. The code is our DFT code, but for the channel's lattice and spin–orbit shift and the glass's ε∞, which are VASP's.", "check_against_measurements": {"summary": "This method failed its check, against internal photoemission from one group on 12 channels and photoemission from seven groups on silicon. Between channels, a change in the insulator's conduction edge over the channel's valence edge was 0.68 eV off (root mean square), where 0.5 was allowed and predicting no change gives 0.70. A change of insulator was 0.69 eV off for electrons, against 0.64, and 0.87 for holes, against 0.92. Without silica, both were about twice as far off as predicting no change. Against internal photoemission, the conduction edges of insulators other than silica lay 0.5 eV too low on silicon, on average, and 0.5 eV too high on germanium. Barriers for holes were 0.7 eV too high on average, and Al₂O₃'s and HfO₂'s on silicon 0.9 to 2.3 eV too high. Nine of the alloy channels weren't compared, SiGe among them. The channel's gap, which the barrier for electrons subtracts, is unchecked, as are the density, the permittivity and the bonds.", "properties": {}}, "known_limit": "Where our DFT code holds a lanthanide's 4f shell in the core, it uses pslibrary's PAW files with an added f projector. That projector was set by agreement with VASP, so a repeat in VASP isn't wholly independent.", "caveats": ["The potential feels no long-range field, and it sets where the ions near the interface end up, and so the interface's dipole. Melting eight pairs again in r²SCAN moved their mean barriers by up to 0.7 eV, and the standard errors leave that out.", "A stack has a gap if r²SCAN gives it over 0.3 eV at its one k-point. The others are averaged in, and the mean is unsound if they are the majority.", "The learned potential treated Dy as Y. DFT has Dy with its 4f shell in the core, so the edges leave out any 4f levels.", "By our own rule, a cell is partly crystallised if its cations' strongest Bragg peak is over half a perfect crystal's. Glassy ones have 0.15 to 0.4 of it, and some lie between.", "The hybrid's gaps of these glasses can miss those of real films by about 2 eV either way. Silica's is 9.9 eV against a measured 8.9 (Afanas'ev and Stesmans, 2000)."], "this_stack": {"electron_barrier_ev": 2.23, "hole_barrier_ev": 1.865, "r2scan_gap_at_one_k_point_ev": 1.663}, "mean_of_all_stacks": {"electron_barrier_ev": 2.198, "hole_barrier_ev": 1.894, "percent_with_a_gap": 100.0}, "partly_crystallised": false, "strongest_bragg_peak_of_the_cations": 0.231, "mean_atom_of_the_channel_faces": {"bonds_to_insulator_anions": 2.188, "bonds_to_insulator_cations": 0.312, "bonds_along_the_face": 0.0, "share_with_under_four_bonds": 0.062}, "largest_force_left_ev_angstrom": 0.279, "quench_ps": 13.8, "structure_from_learned_potential": {"lattice_angstrom": [[11.81, 0.0, 0.0], [0.0, 11.81, 0.0], [0.0, 0.0, 33.904]], "sites_fractional": [["In", 0.0187, 0.0164, 0.4405], ["In", 0.2355, 0.2257, 0.4208], ["In", 0.0268, 0.5144, 0.437], ["In", 0.2272, 0.7523, 0.4358], ["In", 0.5209, 0.0149, 0.4484], ["In", 0.7417, 0.2463, 0.4461], ["In", 0.5069, 0.5158, 0.4389], ["In", 0.7393, 0.7483, 0.4251], ["P", 0.1295, 0.3838, 0.3895], ["P", 0.3946, 0.1194, 0.3917], ["P", 0.1229, 0.8845, 0.3909], ["P", 0.3705, 0.631, 0.3948], ["P", 0.6257, 0.3745, 0.3977], ["P", 0.8766, 0.1316, 0.3984], ["P", 0.6159, 0.8895, 0.3914], ["P", 0.8832, 0.6212, 0.3922], ["In", 0.9964, 0.2498, 0.3493], ["In", 0.2566, 0.0022, 0.348], ["In", 0.0021, 0.7524, 0.348], ["In", 0.2583, 0.5076, 0.3473], ["In", 0.5061, 0.2554, 0.3489], ["In", 0.7537, 0.006, 0.3502], ["In", 0.4981, 0.7528, 0.3494], ["In", 0.7495, 0.4973, 0.3502], ["P", 0.125, 0.125, 0.3048], ["P", 0.375, 0.375, 0.3048], ["P", 0.125, 0.625, 0.3048], ["P", 0.375, 0.875, 0.3048], ["P", 0.625, 0.125, 0.3048], ["P", 0.875, 0.375, 0.3048], ["P", 0.625, 0.625, 0.3048], ["P", 0.875, 0.875, 0.3048], ["In", 0.0, 0.0, 0.2612], ["In", 0.25, 0.25, 0.2612], ["In", 0.0, 0.5, 0.2612], ["In", 0.25, 0.75, 0.2612], ["In", 0.5, 0.0, 0.2612], ["In", 0.75, 0.25, 0.2612], ["In", 0.5, 0.5, 0.2612], ["In", 0.75, 0.75, 0.2612], ["P", 0.125, 0.375, 0.2177], ["P", 0.375, 0.125, 0.2177], ["P", 0.125, 0.875, 0.2177], ["P", 0.375, 0.625, 0.2177], ["P", 0.625, 0.375, 0.2177], ["P", 0.875, 0.125, 0.2177], ["P", 0.625, 0.875, 0.2177], ["P", 0.875, 0.625, 0.2177], ["In", 0.0, 0.25, 0.1742], ["In", 0.25, 0.0, 0.1742], ["In", 0.0, 0.75, 0.1742], ["In", 0.25, 0.5, 0.1742], ["In", 0.5, 0.25, 0.1742], ["In", 0.75, 0.0, 0.1742], ["In", 0.5, 0.75, 0.1742], ["In", 0.75, 0.5, 0.1742], ["P", 0.125, 0.125, 0.1306], ["P", 0.375, 0.375, 0.1306], ["P", 0.125, 0.625, 0.1306], ["P", 0.375, 0.875, 0.1306], ["P", 0.625, 0.125, 0.1306], ["P", 0.875, 0.375, 0.1306], ["P", 0.625, 0.625, 0.1306], ["P", 0.875, 0.875, 0.1306], ["In", 0.0007, 0.9992, 0.0892], ["In", 0.264, 0.2439, 0.085], ["In", 0.0013, 0.4986, 0.089], ["In", 0.2556, 0.7489, 0.0863], ["In", 0.5054, 0.9954, 0.0824], ["In", 0.7602, 0.238, 0.0905], ["In", 0.4921, 0.5053, 0.0879], ["In", 0.7478, 0.7505, 0.0847], ["P", 0.1306, 0.379, 0.0471], ["P", 0.3871, 0.1276, 0.0362], ["P", 0.1307, 0.8832, 0.0457], ["P", 0.373, 0.621, 0.0377], ["P", 0.6226, 0.3623, 0.0541], ["P", 0.8767, 0.1157, 0.0429], ["P", 0.6306, 0.8665, 0.0357], ["P", 0.8776, 0.6132, 0.042], ["In", 0.0175, 0.2387, 0.0082], ["In", 0.2287, 0.015, 0.9958], ["In", 0.0093, 0.7513, 0.0063], ["In", 0.2127, 0.5184, 0.9981], ["In", 0.5695, 0.2285, 0.9988], ["In", 0.7798, 0.9866, 0.9908], ["In", 0.519, 0.7051, 0.9889], ["In", 0.7497, 0.464, 0.0083], ["Dy", 0.5192, 0.9119, 0.7075], ["O", 0.9046, 0.8443, 0.7326], ["Mg", 0.9875, 0.1591, 0.6366], ["Mg", 0.1187, 0.6703, 0.5998], ["O", 0.955, 0.3152, 0.9576], ["Dy", 0.1993, 0.3907, 0.8], ["O", 0.659, 0.574, 0.8943], ["O", 0.5561, 0.3261, 0.5613], ["Dy", 0.4085, 0.6443, 0.7864], ["Dy", 0.9381, 0.4027, 0.6215], ["O", 0.9955, 0.7445, 0.5651], ["Dy", 0.4278, 0.1824, 0.7817], ["O", 0.5062, 0.4991, 0.7421], ["Dy", 0.5475, 0.7019, 0.5973], ["Dy", 0.7056, 0.2106, 0.5521], ["O", 0.1374, 0.9264, 0.9404], ["O", 0.2987, 0.7786, 0.4898], ["O", 0.8345, 0.6235, 0.5119], ["Dy", 0.3025, 0.4904, 0.6171], ["O", 0.1929, 0.4044, 0.8685], ["O", 0.7767, 0.2986, 0.6105], ["O", 0.3136, 0.8684, 0.883], ["O", 0.5557, 0.3039, 0.6598], ["O", 0.3099, 0.3083, 0.7552], ["O", 0.1464, 0.1278, 0.4578], ["Dy", 0.7032, 0.1786, 0.6565], ["Dy", 0.333, 0.5086, 0.8944], ["O", 0.3876, 0.0334, 0.7329], ["O", 0.5733, 0.9004, 0.8768], ["Dy", 0.416, 0.8905, 0.5242], ["O", 0.1342, 0.6655, 0.9748], ["O", 0.6591, 0.5701, 0.5686], ["O", 0.6021, 0.7929, 0.9433], ["O", 0.0682, 0.6307, 0.7125], ["Mg", 0.4631, 0.2066, 0.6205], ["O", 0.6478, 0.5818, 0.978], ["O", 0.0611, 0.9287, 0.8537], ["O", 0.266, 0.988, 0.5573], ["Dy", 0.9632, 0.9205, 0.9123], ["O", 0.3419, 0.0956, 0.6359], ["Dy", 0.1105, 0.1155, 0.8368], ["Mg", 0.8581, 0.4568, 0.5105], ["O", 0.8865, 0.712, 0.7989], ["O", 0.3885, 0.0419, 0.4869], ["O", 0.3453, 0.3121, 0.5994], ["O", 0.5208, 0.7424, 0.7422], ["O", 0.2488, 0.4665, 0.5494], ["Dy", 0.217, 0.1492, 0.5922], ["Dy", 0.2007, 0.785, 0.8402], ["Dy", 0.8939, 0.3399, 0.8327], ["O", 0.8058, 0.9908, 0.816], ["Mg", 0.7268, 0.9696, 0.4979], ["O", 0.7182, 0.4809, 0.8119], ["Dy", 0.692, 0.4201, 0.7543], ["O", 0.1087, 0.519, 0.6289], ["Dy", 0.9562, 0.9004, 0.7927], ["O", 0.1242, 0.8083, 0.631], ["Dy", 0.8363, 0.6361, 0.5775], ["Dy", 0.5481, 0.625, 0.6944], ["Mg", 0.3013, 0.0158, 0.6829], ["O", 0.1654, 0.9489, 0.7052], ["Dy", 0.0448, 0.6166, 0.776], ["O", 0.8117, 0.5412, 0.6349], ["O", 0.2892, 0.6779, 0.5877], ["O", 0.5528, 0.0631, 0.8046], ["O", 0.1898, 0.6617, 0.8888], ["Dy", 0.0603, 0.5374, 0.8982], ["O", 0.3534, 0.8194, 0.8039], ["O", 0.8214, 0.8053, 0.8878], ["O", 0.0031, 0.4162, 0.4852], ["O", 0.0584, 0.0525, 0.7753], ["O", 0.8975, 0.5967, 0.914], ["Dy", 0.818, 0.232, 0.9242], ["O", 0.3583, 0.9314, 0.9616], ["Mg", 0.6012, 0.469, 0.9368], ["Dy", 0.2992, 0.8739, 0.6122], ["O", 0.6045, 0.1335, 0.6029], ["Dy", 0.5279, 0.9715, 0.9356], ["O", 0.8015, 0.8297, 0.4766], ["O", 0.1975, 0.448, 0.9426], ["O", 0.3793, 0.8667, 0.6687], ["O", 0.8546, 0.0501, 0.6351], ["O", 0.2877, 0.0713, 0.8132], ["O", 0.6293, 0.6334, 0.4539], ["O", 0.6873, 0.3436, 0.9642], ["Dy", 0.3856, 0.3361, 0.5346], ["Mg", 0.2731, 0.0126, 0.9109], ["O", 0.0002, 0.2974, 0.6795], ["O", 0.2971, 0.4538, 0.6807], ["O", 0.6384, 0.0026, 0.6671], ["O", 0.2229, 0.1601, 0.8894], ["Mg", 0.3835, 0.23, 0.8813], ["O", 0.117, 0.8014, 0.7811], ["Dy", 0.6594, 0.7115, 0.5112], ["Dy", 0.0932, 0.3657, 0.539], ["Dy", 0.3269, 0.6208, 0.5216], ["O", 0.9741, 0.2272, 0.8812], ["Dy", 0.0583, 0.8035, 0.6932], ["O", 0.4306, 0.0784, 0.8967], ["O", 0.8941, 0.8054, 0.6529], ["O", 0.8252, 0.2842, 0.775], ["Dy", 0.1187, 0.2757, 0.9215], ["O", 0.4502, 0.5787, 0.8457], ["O", 0.4741, 0.3911, 0.9087], ["Mg", 0.791, 0.6739, 0.6694], ["O", 0.9372, 0.4671, 0.5626], ["O", 0.7724, 0.3168, 0.5008], ["Dy", 0.9783, 0.9058, 0.6047], ["O", 0.0521, 0.2664, 0.5939], ["O", 0.7151, 0.7869, 0.5736], ["O", 0.2291, 0.5863, 0.7981], ["O", 0.5804, 0.2647, 0.75], ["O", 0.6376, 0.7493, 0.6591], ["Dy", 0.1188, 0.4611, 0.6941], ["O", 0.0563, 0.2655, 0.8053], ["O", 0.7235, 0.5995, 0.7205], ["O", 0.9718, 0.5133, 0.8396], ["O", 0.7393, 0.3125, 0.8726], ["O", 0.4101, 0.6533, 0.9334], ["O", 0.0301, 0.9328, 0.4924], ["Dy", 0.6549, 0.9557, 0.5996], ["O", 0.8546, 0.05, 0.9374], ["Dy", 0.9776, 0.221, 0.7439], ["O", 0.5798, 0.8894, 0.494], ["O", 0.8875, 0.8339, 0.9708], ["O", 0.4407, 0.2994, 0.8334], ["O", 0.4828, 0.8801, 0.5874], ["Dy", 0.6301, 0.4308, 0.6086], ["O", 0.6602, 0.1069, 0.4708], ["Dy", 0.2589, 0.7744, 0.9383], ["O", 0.4136, 0.474, 0.4889], ["Dy", 0.5843, 0.4071, 0.8523], ["O", 0.1469, 0.1614, 0.9752], ["Dy", 0.8076, 0.9496, 0.6912], ["Dy", 0.7209, 0.7533, 0.7644], ["O", 0.0978, 0.6566, 0.4644], ["O", 0.0909, 0.0411, 0.6203], ["O", 0.826, 0.1207, 0.7176], ["Dy", 0.9696, 0.7619, 0.4995], ["O", 0.0689, 0.4343, 0.7555], ["O", 0.2307, 0.2275, 0.5298], ["Dy", 0.7107, 0.0982, 0.774], ["Dy", 0.436, 0.9652, 0.84], ["Dy", 0.2294, 0.9551, 0.7634], ["O", 0.7501, 0.0327, 0.5497], ["Mg", 0.7198, 0.8892, 0.8504], ["Dy", 0.4314, 0.3584, 0.7096], ["O", 0.4836, 0.6996, 0.5351], ["O", 0.6387, 0.094, 0.9684], ["Mg", 0.232, 0.0719, 0.5046], ["O", 0.6833, 0.9264, 0.7429], ["Dy", 0.7743, 0.7031, 0.9417], ["Dy", 0.5417, 0.7124, 0.8817], ["O", 0.4916, 0.5495, 0.634], ["O", 0.6611, 0.7399, 0.8261], ["Dy", 0.811, 0.6239, 0.8504]]}, "structure_after_r2scan": {"lattice_angstrom": [[11.81, 0.0, 0.0], [0.0, 11.81, 0.0], [0.0, 0.0, 33.904]], "sites_fractional": [["In", 0.0127, 0.0137, 0.4412], ["In", 0.2315, 0.2212, 0.4223], ["In", 0.0249, 0.5117, 0.4382], ["In", 0.2218, 0.7523, 0.4368], ["In", 0.5163, 0.0099, 0.448], ["In", 0.7371, 0.2438, 0.4466], ["In", 0.4989, 0.5159, 0.4395], ["In", 0.7343, 0.7447, 0.426], ["P", 0.1281, 0.3808, 0.3904], ["P", 0.3908, 0.1173, 0.3919], ["P", 0.1184, 0.8839, 0.3912], ["P", 0.3656, 0.6321, 0.3948], ["P", 0.6205, 0.374, 0.3984], ["P", 0.8747, 0.1323, 0.3985], ["P", 0.614, 0.8864, 0.391], ["P", 0.8806, 0.6186, 0.3931], ["In", 0.9954, 0.2483, 0.3496], ["In", 0.2537, 0.9999, 0.3485], ["In", 0.9996, 0.7497, 0.3487], ["In", 0.2561, 0.5051, 0.3479], ["In", 0.5036, 0.2535, 0.3493], ["In", 0.7529, 0.0049, 0.3509], ["In", 0.4967, 0.7505, 0.3495], ["In", 0.7466, 0.4952, 0.3509], ["P", 0.125, 0.125, 0.3048], ["P", 0.375, 0.375, 0.3048], ["P", 0.125, 0.625, 0.3048], ["P", 0.375, 0.875, 0.3048], ["P", 0.625, 0.125, 0.3048], ["P", 0.875, 0.375, 0.3048], ["P", 0.625, 0.625, 0.3048], ["P", 0.875, 0.875, 0.3048], ["In", 0.0, 0.0, 0.2612], ["In", 0.25, 0.25, 0.2612], ["In", 0.0, 0.5, 0.2612], ["In", 0.25, 0.75, 0.2612], ["In", 0.5, 0.0, 0.2612], ["In", 0.75, 0.25, 0.2612], ["In", 0.5, 0.5, 0.2612], ["In", 0.75, 0.75, 0.2612], ["P", 0.125, 0.375, 0.2177], ["P", 0.375, 0.125, 0.2177], ["P", 0.125, 0.875, 0.2177], ["P", 0.375, 0.625, 0.2177], ["P", 0.625, 0.375, 0.2177], ["P", 0.875, 0.125, 0.2177], ["P", 0.625, 0.875, 0.2177], ["P", 0.875, 0.625, 0.2177], ["In", 0.0, 0.25, 0.1742], ["In", 0.25, 0.0, 0.1742], ["In", 0.0, 0.75, 0.1742], ["In", 0.25, 0.5, 0.1742], ["In", 0.5, 0.25, 0.1742], ["In", 0.75, 0.0, 0.1742], ["In", 0.5, 0.75, 0.1742], ["In", 0.75, 0.5, 0.1742], ["P", 0.125, 0.125, 0.1306], ["P", 0.375, 0.375, 0.1306], ["P", 0.125, 0.625, 0.1306], ["P", 0.375, 0.875, 0.1306], ["P", 0.625, 0.125, 0.1306], ["P", 0.875, 0.375, 0.1306], ["P", 0.625, 0.625, 0.1306], ["P", 0.875, 0.875, 0.1306], ["In", 0.9983, 0.9999, 0.0876], ["In", 0.2609, 0.2456, 0.0859], ["In", 0.9972, 0.5038, 0.0877], ["In", 0.2514, 0.7499, 0.0857], ["In", 0.5061, 0.9958, 0.0827], ["In", 0.7587, 0.2403, 0.09], ["In", 0.4892, 0.5073, 0.0876], ["In", 0.749, 0.7514, 0.0831], ["P", 0.1233, 0.3738, 0.0473], ["P", 0.3914, 0.1368, 0.0377], ["P", 0.1281, 0.8827, 0.0435], ["P", 0.3626, 0.6165, 0.037], ["P", 0.6225, 0.3669, 0.0536], ["P", 0.8694, 0.1169, 0.0413], ["P", 0.6228, 0.8653, 0.0356], ["P", 0.8847, 0.6251, 0.0391], ["In", 0.0117, 0.2382, 0.0058], ["In", 0.2386, 0.0229, 0.0012], ["In", 0.0132, 0.7695, 0.9935], ["In", 0.2064, 0.5051, 0.9965], ["In", 0.5711, 0.2374, 0.997], ["In", 0.7624, 0.9902, 0.9898], ["In", 0.5008, 0.7029, 0.9873], ["In", 0.7486, 0.4774, 0.0098], ["Dy", 0.4996, 0.9095, 0.7097], ["O", 0.88, 0.8257, 0.7319], ["Mg", 0.9682, 0.1527, 0.6346], ["Mg", 0.1063, 0.6668, 0.6006], ["O", 0.9577, 0.3229, 0.9542], ["Dy", 0.1802, 0.3799, 0.7988], ["O", 0.6553, 0.589, 0.8968], ["O", 0.5499, 0.3307, 0.5621], ["Dy", 0.3908, 0.6361, 0.7856], ["Dy", 0.926, 0.399, 0.6226], ["O", 0.9847, 0.7405, 0.5654], ["Dy", 0.4143, 0.174, 0.7787], ["O", 0.4911, 0.4968, 0.7436], ["Dy", 0.5431, 0.7057, 0.5991], ["Dy", 0.6988, 0.215, 0.5554], ["O", 0.0966, 0.8742, 0.941], ["O", 0.294, 0.7823, 0.4903], ["O", 0.824, 0.6197, 0.5131], ["Dy", 0.2945, 0.4929, 0.6178], ["O", 0.2171, 0.3447, 0.866], ["O", 0.7669, 0.2946, 0.6128], ["O", 0.2889, 0.8477, 0.8812], ["O", 0.5444, 0.3073, 0.6612], ["O", 0.2932, 0.3062, 0.7546], ["O", 0.1449, 0.1191, 0.4586], ["Dy", 0.6877, 0.1763, 0.6596], ["Dy", 0.324, 0.4887, 0.8931], ["O", 0.3652, 0.0283, 0.734], ["O", 0.5496, 0.8964, 0.8751], ["Dy", 0.4118, 0.8916, 0.5256], ["O", 0.1156, 0.6397, 0.9698], ["O", 0.6494, 0.5719, 0.5699], ["O", 0.576, 0.7992, 0.9429], ["O", 0.0536, 0.6233, 0.71], ["Mg", 0.4498, 0.2088, 0.6227], ["O", 0.6395, 0.5878, 0.9795], ["O", 0.0402, 0.9131, 0.8506], ["O", 0.2618, 0.9916, 0.5581], ["Dy", 0.9402, 0.9166, 0.9099], ["O", 0.3244, 0.1053, 0.639], ["Dy", 0.0726, 0.1071, 0.8365], ["Mg", 0.8503, 0.4539, 0.5112], ["O", 0.8744, 0.7004, 0.7998], ["O", 0.3889, 0.0448, 0.4879], ["O", 0.3366, 0.3162, 0.6001], ["O", 0.5043, 0.7383, 0.742], ["O", 0.2418, 0.4691, 0.5504], ["Dy", 0.2046, 0.1486, 0.593], ["Dy", 0.1783, 0.764, 0.8386], ["Dy", 0.874, 0.3367, 0.8326], ["O", 0.7885, 0.9842, 0.8153], ["Mg", 0.7204, 0.9674, 0.4979], ["O", 0.7091, 0.4703, 0.8149], ["Dy", 0.6751, 0.4153, 0.7563], ["O", 0.0984, 0.5129, 0.6282], ["Dy", 0.9363, 0.888, 0.7919], ["O", 0.1112, 0.8053, 0.6319], ["Dy", 0.8254, 0.6338, 0.5791], ["Dy", 0.5379, 0.621, 0.6953], ["Mg", 0.2818, 0.0139, 0.6833], ["O", 0.1462, 0.9478, 0.706], ["Dy", 0.0294, 0.611, 0.7728], ["O", 0.7978, 0.5366, 0.6359], ["O", 0.2759, 0.6804, 0.5878], ["O", 0.5322, 0.0452, 0.8], ["O", 0.1757, 0.6364, 0.8875], ["Dy", 0.0377, 0.5313, 0.909], ["O", 0.3274, 0.812, 0.802], ["O", 0.7986, 0.8083, 0.8872], ["O", 0.9978, 0.4165, 0.4867], ["O", 0.0341, 0.0442, 0.7744], ["O", 0.8862, 0.6134, 0.9184], ["Dy", 0.8123, 0.2336, 0.9245], ["O", 0.3308, 0.9284, 0.9588], ["Mg", 0.6062, 0.4763, 0.9369], ["Dy", 0.2854, 0.8688, 0.6117], ["O", 0.5921, 0.1365, 0.6046], ["Dy", 0.5028, 0.9757, 0.9325], ["O", 0.7921, 0.8231, 0.4778], ["O", 0.1947, 0.4324, 0.9407], ["O", 0.3631, 0.8671, 0.6685], ["O", 0.8341, 0.0397, 0.6337], ["O", 0.2685, 0.0833, 0.8148], ["O", 0.6214, 0.6329, 0.4541], ["O", 0.6946, 0.3521, 0.9644], ["Dy", 0.3777, 0.3402, 0.536], ["Mg", 0.2459, 0.9869, 0.9103], ["O", 0.9853, 0.2908, 0.679], ["O", 0.2856, 0.4552, 0.6811], ["O", 0.6179, 0.0024, 0.6686], ["O", 0.1763, 0.1188, 0.8896], ["Mg", 0.3186, 0.1942, 0.8638], ["O", 0.0982, 0.7942, 0.777], ["Dy", 0.6504, 0.7092, 0.5122], ["Dy", 0.0861, 0.369, 0.5414], ["Dy", 0.3191, 0.624, 0.5226], ["O", 0.9586, 0.221, 0.8796], ["Dy", 0.0427, 0.7991, 0.6937], ["O", 0.3952, 0.0661, 0.8917], ["O", 0.884, 0.7984, 0.6526], ["O", 0.8055, 0.2783, 0.7738], ["Dy", 0.1123, 0.2619, 0.9194], ["O", 0.4325, 0.574, 0.8445], ["O", 0.4821, 0.4081, 0.9096], ["Mg", 0.7844, 0.6665, 0.6722], ["O", 0.9254, 0.4645, 0.5638], ["O", 0.7644, 0.313, 0.5015], ["Dy", 0.9643, 0.8988, 0.6051], ["O", 0.039, 0.2634, 0.5937], ["O", 0.7077, 0.7884, 0.5746], ["O", 0.2085, 0.5778, 0.7976], ["O", 0.5635, 0.2604, 0.749], ["O", 0.6337, 0.7473, 0.6622], ["Dy", 0.107, 0.4532, 0.6934], ["O", 0.0334, 0.2606, 0.8033], ["O", 0.7091, 0.5888, 0.7221], ["O", 0.9562, 0.4983, 0.8495], ["O", 0.7257, 0.3004, 0.8732], ["O", 0.398, 0.643, 0.9332], ["O", 0.0098, 0.9274, 0.4921], ["Dy", 0.6467, 0.9601, 0.6002], ["O", 0.8429, 0.0542, 0.9375], ["Dy", 0.9567, 0.2152, 0.7428], ["O", 0.5729, 0.8861, 0.4937], ["O", 0.865, 0.8414, 0.9702], ["O", 0.4363, 0.2769, 0.8331], ["O", 0.4743, 0.8811, 0.5886], ["Dy", 0.6203, 0.4322, 0.6107], ["O", 0.6603, 0.0981, 0.4662], ["Dy", 0.2423, 0.7522, 0.9359], ["O", 0.4044, 0.4779, 0.4896], ["Dy", 0.5687, 0.3848, 0.8536], ["O", 0.1407, 0.1521, 0.9747], ["Dy", 0.7856, 0.9378, 0.6901], ["Dy", 0.7062, 0.7449, 0.7644], ["O", 0.094, 0.6551, 0.4654], ["O", 0.0757, 0.038, 0.6184], ["O", 0.8072, 0.1115, 0.7161], ["Dy", 0.9601, 0.7548, 0.5002], ["O", 0.0489, 0.4291, 0.7544], ["O", 0.2241, 0.2311, 0.5308], ["Dy", 0.6944, 0.0878, 0.7729], ["Dy", 0.4124, 0.9542, 0.8375], ["Dy", 0.2048, 0.9538, 0.7644], ["O", 0.7331, 0.0364, 0.5492], ["Mg", 0.6968, 0.8848, 0.849], ["Dy", 0.4176, 0.3585, 0.7103], ["O", 0.4751, 0.7015, 0.5371], ["O", 0.6199, 0.0961, 0.9656], ["Mg", 0.2345, 0.0769, 0.5059], ["O", 0.6684, 0.9184, 0.7426], ["Dy", 0.7514, 0.7138, 0.9421], ["Dy", 0.5232, 0.706, 0.8811], ["O", 0.4814, 0.5522, 0.6342], ["O", 0.6454, 0.734, 0.8254], ["Dy", 0.7989, 0.6197, 0.8529]]}, "definitions": "The barrier for holes is the channel's valence edge less the insulator's, and that for electrons is the insulator's conduction edge less the channel's. By our own rule, the glass's valence edge passes over one filled level for every 20 anions, which in oxides usually puts it 0.2 to 0.7 eV under the highest, and with nitrogen can put it further. Its conduction edge passes over up to as many empty levels that are spread over fewer than ten atoms.", "run_times": ["r²SCAN and HSE06 on the channel's crystal in our DFT code (8 atoms): 28 s on 16 vCPUs (AMD EPYC).", "melt, quench and vibrations of the glass with PET-MAD, 6 runs (96 atoms): 2,315 to 2,962 s each on 4 vCPUs (AMD EPYC).", "r²SCAN relaxation of the glass in our DFT code, 6 runs (96 atoms): 80 to 726 s each on 16 vCPUs (AMD EPYC, Intel Xeon).", "levels of the glass in our DFT code, once with HSE06 and twice with dielectric-dependent PBE0, 6 runs (96 atoms): 178 to 301 s each on 16 vCPUs (AMD EPYC, Intel Xeon).", "melt and quench of the insulator on the channel with PET-MAD, 10 runs (244 atoms): 719 to 1,445 s each on 16 vCPUs (AMD EPYC, Intel Xeon).", "r²SCAN relaxation of the stack in our DFT code, 10 runs (244 atoms): 234 to 783 s each on 16 vCPUs (AMD EPYC, Intel Xeon)."]}